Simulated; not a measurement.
{"material": "amorphous SiO₂/largely crystalline HfO₂ with an oxide layer of 50% Ge and 50% Mo", "family": "dipole layers between amorphous silica and largely crystalline hafnia", "design": {"dopant": "Mo", "codopant": "Ge", "share": 50}, "added_cations_1e14_per_cm2": {"Ge": 3.63, "Mo": 3.63}, "method": "Learned potentials made this structure. NEP89 quenched the two films, and PET-MAD relaxed them, and then, with every mass set to 25 u, melted the middle of the stack at 5000 K, held it at 3200 K for 4.5 ps, cooled it to 1400 K in 9 ps and then to 100 K, and relaxed it. r²SCAN at 500 eV (PAW, Γ point, dipole correction) then relaxed it for up to 12 steps, towards 0.12 eV/Å. Atoms tagged 0 stayed where the potentials put them, and those tagged 2 moved as one body. The undoped stacks' and crystalline oxides' values were calculated beforehand in the DFT code, with the same PAW files. A threshold shift is the vacuum step of a blank, which is the same stack with a layer of HfO₂, less this stack's.", "check_against_measurements": "This method missed its check: for six elements, differences between mean shifts were 0.32 V off, where 0.25 was allowed and predicting no change gives 0.44. That supports a large change's direction, and not its size. The other quantities are unchecked. No measured shift was compared for Ge. No measured shift was compared for Mo.", "limits": "There is no silicon channel, gate metal or fixed charge, and the layer was put at the interface by hand. The potentials have no explicit long-range electrostatics. PET-MAD's energies favour large dipoles more than r²SCAN's do, so it probably exaggerates differences between layers. The slab's free faces can set its gap. The melt's height is fixed by an assumed volume for each oxide, which the added thickness mostly repeats.", "note": "This is one small glass. Its step scatters from glass to glass by 0.6 to 1.2 V, depending on the layer, so only the mean of many is a prediction. A state's shares are as the DFT code divides it among the atoms, and another division would give other shares.", "zero_of_the_shifts": "The blank only adds HfO₂ to HfO₂, which should shift nothing, yet its vacuum step lies 0.26 ± 0.05 V from that of the stack with no layer, for an unknown cause. So the zero of these shifts is unsure by about that much, and those from the blank were mostly more negative than the measured ones.", "threshold_shift_of_all_cells_V": {"mean": -0.362, "standard_error": 0.067, "cells": 127, "mean_from_the_stack_with_no_layer": -0.097}, "r2SCAN": {"vacuum_step_hafnia_less_silica_eV": -2.19, "slab_gap_eV": 2.402, "highest_filled_state_shares": {"O": 0.95, "Si": 0.01, "Hf": 0.02, "Mo": 0.01, "Ge": 0.01}, "lowest_empty_state_shares": {"O": 0.36, "Si": 0.01, "Hf": 0.01, "Mo": 0.59, "Ge": 0.02}, "threshold_shift_V": 0.414, "largest_force_left_eV_per_angstrom": 0.119, "dopants": {"Ge": {"effective_coordination_number": 4.54, "oxygen_bond_angstrom": 1.808, "share_of_its_oxygens_on_Si": 0.39, "share_of_its_oxygens_on_Hf": 0.67}, "Mo": {"effective_coordination_number": 4.31, "oxygen_bond_angstrom": 1.813, "share_of_its_oxygens_on_Si": 0.26, "share_of_its_oxygens_on_Hf": 0.68}}, "Si_O_Si_bridges": 40, "oxygens_on_one_Si": 16, "O_O_bonds": 0}, "structure_from_the_learned_potentials": {"cell_angstrom": [10.5, 10.5, 31.0], "elements": "O O Si O Si Si Si O O O O Si O O O O O O O Si O Si O Si O Si Si O O Si O Si O O O O O Si O O Si O Si Si O O Si O O O O Si Si O O O Si O Si O O O O O O O O Si O Si Si O O O O O Hf O O Hf Hf Hf O O Hf O O O O O Hf O O Hf Hf Hf Hf O O O O O Hf O Hf O O O Hf O O O O O O O Hf Hf Hf Hf Hf O Hf Hf O O O O O O Hf O O Hf O O O Hf O O Hf O O O O Mo O Mo Ge Ge O O O O O O O O O O O O Ge O O O Mo Mo O Ge O O", "tags": "1010111001001001011010101001001001000011101110100000010011100111011000101121211111112112222112121211112112212112222211111121211111112111122111111111111111111111111111111111", "positions_angstrom": [[6.074, 0.717, 11.457], [4.858, 1.587, 7.965], [5.13, 7.108, 9.827], [4.294, 5.002, 7.043], [2.295, 1.594, 11.411], [5.876, 9.576, 11.602], [1.598, 4.463, 12.451], [9.667, 4.363, 6.447], [8.791, 8.791, 8.591], [1.908, 3.126, 11.622], [9.619, 6.216, 8.111], [8.195, 3.984, 7.068], [4.601, 6.365, 11.153], [8.882, 0.385, 5.496], [7.023, 5.058, 6.712], [8.657, 5.17, 10.826], [2.601, 3.229, 6.232], [7.13, 9.1, 12.544], [9.41, 2.71, 10.924], [2.325, 1.642, 6.332], [4.706, 6.84, 13.789], [7.65, 1.052, 6.342], [3.283, 7.475, 16.465], [9.894, 7.629, 8.847], [5.879, 9.218, 14.895], [5.708, 5.776, 7.3], [1.197, 8.036, 6.571], [9.378, 6.496, 12.888], [0.794, 8.129, 8.169], [0.125, 5.529, 7.017], [5.841, 8.539, 10.306], [8.999, 10.402, 8.596], [2.305, 1.253, 7.935], [6.8, 3.226, 10.657], [0.942, 1.291, 5.59], [7.701, 0.554, 7.894], [5.988, 5.991, 8.888], [3.509, 1.893, 8.842], [9.875, 0.841, 12.702], [0.59, 4.152, 13.682], [4.509, 5.681, 12.631], [0.524, 9.231, 5.719], [9.524, 7.4, 14.201], [7.31, 9.138, 14.156], [0.791, 5.429, 11.445], [8.339, 3.732, 8.665], [3.797, 6.16, 17.239], [3.242, 3.494, 8.852], [4.696, 9.592, 7.408], [5.389, 7.23, 6.638], [7.774, 2.646, 6.289], [4.857, 0.524, 6.707], [4.173, 8.086, 7.316], [5.616, 4.48, 12.685], [3.883, 7.493, 8.81], [3.593, 0.827, 5.723], [8.32, 3.711, 10.262], [0.602, 4.148, 16.739], [9.832, 6.12, 11.407], [1.544, 5.079, 7.677], [6.196, 0.616, 5.809], [2.395, 0.867, 12.906], [3.001, 5.127, 12.888], [9.978, 7.405, 10.437], [0.556, 6.672, 5.951], [9.07, 0.291, 10.149], [10.219, 8.791, 13.723], [10.387, 0.167, 6.076], [2.803, 8.039, 6.455], [2.924, 4.26, 7.447], [9.954, 1.193, 11.144], [10.269, 0.291, 7.686], [5.04, 2.57, 22.192], [8.434, 0.976, 22.625], [6.108, 4.423, 23.68], [6.4, 0.96, 19.746], [1.833, 6.17, 24.657], [5.125, 6.186, 22.057], [6.838, 2.23, 13.657], [1.847, 8.884, 16.777], [4.804, 6.114, 19.938], [7.825, 2.128, 15.387], [8.212, 4.005, 18.559], [8.474, 7.93, 22.666], [9.518, 0.921, 24.435], [7.227, 2.921, 21.01], [1.902, 2.499, 15.227], [6.106, 0.923, 23.687], [8.304, 2.671, 24.781], [3.163, 7.921, 24.618], [6.996, 6.175, 23.062], [10.06, 9.486, 16.722], [4.755, 9.808, 18.268], [1.834, 9.667, 24.66], [4.056, 7.884, 22.791], [6.997, 2.672, 23.062], [1.172, 2.742, 20.905], [8.302, 6.165, 24.777], [8.858, 3.82, 15.354], [9.472, 0.337, 19.097], [6.141, 7.645, 19.905], [3.274, 6.275, 18.778], [9.52, 4.421, 24.422], [3.15, 9.366, 14.892], [5.231, 2.698, 20.073], [3.159, 0.919, 24.608], [0.082, 2.663, 23.719], [3.617, 8.227, 20.774], [6.997, 9.673, 23.065], [8.53, 4.286, 22.701], [2.79, 6.179, 22.852], [8.302, 9.667, 24.788], [0.081, 6.168, 23.721], [0.08, 9.667, 23.73], [6.106, 7.923, 23.689], [0.794, 4.416, 25.495], [4.063, 4.467, 22.783], [4.019, 0.889, 22.765], [5.47, 9.502, 20.081], [9.032, 4.49, 20.597], [2.466, 3.062, 17.253], [1.699, 2.913, 19.04], [9.519, 7.921, 24.431], [8.604, 7.751, 20.437], [3.161, 4.423, 24.607], [8.044, 8.629, 18.473], [2.129, 9.746, 18.721], [2.635, 9.627, 22.749], [1.104, 10.344, 15.167], [5.873, 4.476, 19.219], [10.141, 5.971, 17.28], [5.125, 9.716, 22.181], [0.793, 0.921, 25.504], [8.256, 1.126, 20.586], [10.455, 8.491, 20.671], [4.182, 2.259, 18.336], [9.688, 2.513, 20.445], [1.832, 2.668, 24.655], [0.792, 7.915, 25.502], [7.731, 6.04, 21.173], [1.666, 9.427, 20.713], [0.391, 4.55, 21.195], [1.104, 0.722, 21.139], [2.578, 2.677, 22.697], [8.044, 6.006, 16.92], [8.752, 10.049, 17.704], [10.253, 6.631, 15.398], [2.736, 0.876, 14.702], [10.048, 10.49, 14.23], [4.481, 8.562, 14.061], [9.444, 6.181, 19.298], [6.519, 3.486, 16.43], [5.456, 6.103, 17.447], [2.643, 0.856, 16.925], [4.498, 9.305, 12.451], [3.466, 1.282, 10.323], [3.379, 4.7, 16.681], [0.87, 7.429, 17.636], [8.032, 7.814, 14.702], [4.381, 1.222, 14.898], [8.216, 10.45, 14.607], [9.856, 1.665, 15.169], [0.079, 3.381, 15.152], [7.514, 9.618, 21.015], [3.85, 0.77, 20.431], [3.918, 4.275, 20.746], [5.912, 2.57, 12.164], [6.937, 4.785, 17.556], [4.248, 2.41, 12.367], [3.53, 0.525, 18.483], [0.988, 0.964, 10.695], [7.676, 0.821, 17.008]]}, "structure_after_r2SCAN": {"cell_angstrom": [10.5, 10.5, 31.0], "elements": "O O Si O Si Si Si O O O O Si O O O O O O O Si O Si O Si O Si Si O O Si O Si O O O O O Si O O Si O Si Si O O Si O O O O Si Si O O O Si O Si O O O O O O O O Si O Si Si O O O O O Hf O O Hf Hf Hf O O Hf O O O O O Hf O O Hf Hf Hf Hf O O O O O Hf O Hf O O O Hf O O O O O O O Hf Hf Hf Hf Hf O Hf Hf O O O O O O Hf O O Hf O O O Hf O O Hf O O O O Mo O Mo Ge Ge O O O O O O O O O O O O Ge O O O Mo Mo O Ge O O", "tags": "1010111001001001011010101001001001000011101110100000010011100111011000101121211111112112222112121211112112212112222211111121211111112111122111111111111111111111111111111111", "positions_angstrom": [[6.122, 0.633, 11.473], [4.858, 1.587, 7.965], [5.127, 7.083, 9.82], [4.294, 5.002, 7.043], [2.305, 1.498, 11.39], [5.922, 9.507, 11.606], [1.644, 4.376, 12.444], [9.667, 4.363, 6.447], [8.791, 8.791, 8.591], [1.921, 3.023, 11.63], [9.619, 6.216, 8.111], [8.195, 3.984, 7.068], [4.611, 6.31, 11.134], [8.882, 0.385, 5.496], [7.023, 5.058, 6.712], [8.684, 5.118, 10.818], [2.601, 3.229, 6.232], [7.165, 8.992, 12.551], [9.481, 2.677, 10.894], [2.325, 1.642, 6.332], [4.792, 6.711, 13.77], [7.65, 1.052, 6.342], [3.33, 7.235, 16.432], [9.894, 7.629, 8.847], [5.936, 9.09, 14.907], [5.708, 5.776, 7.3], [1.197, 8.036, 6.571], [9.398, 6.407, 12.87], [0.794, 8.129, 8.169], [0.125, 5.529, 7.017], [5.864, 8.49, 10.308], [8.999, 10.402, 8.596], [2.305, 1.253, 7.935], [6.864, 3.125, 10.675], [0.942, 1.291, 5.59], [7.701, 0.554, 7.894], [5.988, 5.991, 8.888], [3.509, 1.893, 8.842], [9.912, 0.788, 12.691], [0.7, 4.057, 13.72], [4.564, 5.584, 12.588], [0.524, 9.231, 5.719], [9.565, 7.296, 14.183], [7.36, 9.036, 14.158], [0.819, 5.351, 11.456], [8.339, 3.732, 8.665], [3.849, 5.901, 17.174], [3.242, 3.494, 8.852], [4.696, 9.592, 7.408], [5.389, 7.23, 6.638], [7.774, 2.646, 6.289], [4.857, 0.524, 6.707], [4.173, 8.086, 7.316], [5.69, 4.41, 12.646], [3.883, 7.493, 8.81], [3.593, 0.827, 5.723], [8.354, 3.658, 10.258], [0.742, 3.966, 16.727], [9.866, 6.06, 11.386], [1.544, 5.079, 7.677], [6.196, 0.616, 5.809], [2.446, 0.736, 12.858], [3.06, 5.029, 12.846], [10.01, 7.362, 10.435], [0.556, 6.672, 5.951], [9.058, 0.271, 10.153], [10.245, 8.689, 13.683], [10.387, 0.167, 6.076], [2.803, 8.039, 6.455], [2.924, 4.26, 7.447], [9.981, 1.148, 11.129], [10.269, 0.291, 7.686], [5.163, 2.264, 22.125], [8.562, 0.676, 22.557], [6.229, 4.108, 23.609], [6.514, 0.675, 19.705], [1.954, 5.854, 24.586], [5.24, 5.864, 22.005], [6.911, 2.15, 13.675], [1.922, 8.684, 16.717], [4.796, 5.876, 19.883], [7.909, 1.995, 15.387], [8.27, 3.761, 18.537], [8.591, 7.636, 22.604], [9.639, 0.606, 24.363], [7.348, 2.63, 20.951], [1.983, 2.291, 15.197], [6.227, 0.608, 23.616], [8.425, 2.355, 24.71], [3.284, 7.606, 24.547], [7.117, 5.86, 22.99], [10.132, 9.287, 16.652], [4.848, 9.552, 18.21], [1.954, 9.352, 24.589], [4.184, 7.568, 22.729], [7.118, 2.357, 22.991], [1.295, 2.436, 20.826], [8.423, 5.85, 24.706], [8.98, 3.669, 15.371], [9.614, 0.077, 19.038], [6.224, 7.346, 19.868], [3.264, 5.919, 18.697], [9.641, 4.106, 24.35], [3.208, 9.168, 14.856], [5.358, 2.447, 20.01], [3.28, 0.604, 24.536], [0.203, 2.348, 23.647], [3.717, 7.857, 20.708], [7.118, 9.358, 22.994], [8.656, 3.98, 22.633], [2.903, 5.866, 22.789], [8.423, 9.352, 24.716], [0.202, 5.853, 23.65], [0.201, 9.352, 23.659], [6.227, 7.608, 23.617], [0.914, 4.101, 25.423], [4.187, 4.151, 22.722], [4.135, 0.578, 22.685], [5.603, 9.223, 19.995], [9.173, 4.216, 20.532], [2.594, 2.808, 17.185], [1.81, 2.541, 18.957], [9.639, 7.606, 24.359], [8.711, 7.47, 20.362], [3.282, 4.108, 24.535], [8.105, 8.434, 18.441], [2.228, 9.494, 18.677], [2.753, 9.307, 22.681], [1.175, 10.181, 15.099], [5.955, 4.246, 19.224], [10.236, 5.774, 17.214], [5.242, 9.395, 22.105], [0.914, 0.606, 25.432], [8.382, 0.842, 20.519], [10.556, 8.212, 20.619], [4.31, 1.988, 18.285], [9.807, 2.234, 20.388], [1.953, 2.353, 24.584], [0.913, 7.6, 25.431], [7.87, 5.753, 21.121], [1.769, 9.126, 20.659], [0.542, 4.257, 21.115], [1.205, 0.412, 21.105], [2.699, 2.354, 22.639], [8.12, 5.829, 16.95], [8.833, 9.842, 17.651], [10.303, 6.5, 15.358], [2.819, 0.663, 14.645], [10.105, 10.387, 14.193], [4.571, 8.42, 14.036], [9.569, 5.917, 19.244], [6.598, 3.328, 16.397], [5.499, 5.888, 17.48], [2.734, 0.593, 16.877], [4.553, 9.221, 12.468], [3.493, 1.254, 10.312], [3.516, 4.434, 16.571], [0.927, 7.254, 17.591], [8.091, 7.722, 14.72], [4.454, 1.022, 14.895], [8.267, 10.349, 14.591], [9.945, 1.51, 15.178], [0.195, 3.208, 15.145], [7.644, 9.332, 20.957], [3.946, 0.465, 20.389], [3.984, 3.97, 20.693], [5.964, 2.488, 12.188], [7.012, 4.6, 17.559], [4.307, 2.337, 12.416], [3.62, 0.272, 18.438], [1.004, 0.868, 10.672], [7.789, 0.672, 17.014]]}, "run_times": ["melt and quench of 2 cells with the learned potential PET-MAD, 64 runs (172 atoms): 2,213 to 8,244 s each on 4 vCPUs (AMD EPYC, Intel Xeon).", "r²SCAN relaxation, 128 runs (172 atoms): 115 to 1,035 s each on 16 vCPUs (AMD EPYC, Intel Xeon).", "HSE06 single point, 4 runs (172 atoms): 483 to 725 s each on 16 vCPUs (AMD EPYC, Intel Xeon)."]}